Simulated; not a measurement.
{"formula": "LiSrRhH6", "space_group": "F-43m", "property": "effective masses", "method": {"name": "r²SCAN without spin–orbit coupling or phonons, as the bare bands' conductivity masses, averaged over each edge's carriers at 300 K", "program": "Our DFT code and BoltzTraP2 26.3.1"}, "notes": ["The distance to the next band is the least at one k-point, among the states within 0.1 eV of the edge.", "Values are capped at 50 mₑ. A heavier mass is only rough, and the interpolation's noise can make it far too light.", "The remaining notes are on the crystal's structure and ground state.", "The gap in r²SCAN is typically 20 to 30% too narrow, by our tests."], "caution": "Some of these results are doubtful; see the notes after them.", "structure": {"cell": {"a": 7.294}, "sites": [["Li", "4a", 0, 0, 0], ["Sr", "4b", 0.5, 0.5, 0.5], ["Rh", "4c", 0.25, 0.25, 0.25], ["H", "24g", 0.0233, 0.25, 0.25]], "relaxed_in": "r²SCAN", "starting_structure": "a calculated one, made by putting other elements into a structure from the Materials Project or the Crystallography Open Database and relaxing it with the learned potential PET-OMat"}, "values": {"electron_mass_mₑ": 0.54, "electron_density_of_states_mass_mₑ": 1.1, "effective_density_of_conduction_states_at_300_K_per_cm3": 2.9e+19, "conduction_bottom_at": "X", "distance_to_the_next_conduction_band_eV": 3.09, "hole_mass_mₑ": 27, "hole_density_of_states_mass_mₑ": "over 50", "valence_top_at": "W", "distance_to_the_next_valence_band_eV": 0.0}, "ground_state": {"method": "r²SCAN", "program": "our DFT code", "energy_above_hull_meV_per_atom": 0, "magnetic_order": "none"}, "repeats": [{"of": "a calculation of effective masses", "report": ["Carrier masses, on the structure that our DFT code relaxed, by BoltzTraP2 on VASP's bands in r²SCAN without spin–orbit coupling, whose gap is 3.51 eV. They are averaged over the carriers in all of a band edge's valleys at 300 K, with one relaxation time.", "Electrons, whose edge lies at X: 0.54 mₑ in all directions. Their density-of-states mass, with all bands and valleys, is 1.11 mₑ. At the edge's own wavevector, the next band lies 3.22 eV higher. Among the states within 0.1 eV of the edge, that vertical distance falls to about 3.09 eV.", "Holes, whose edge lies at W: 27.3 mₑ in all directions. Their band comes within 0.02 eV of that edge at X, where the gap counts as direct. Their density-of-states mass, with all bands and valleys, is 69 mₑ. At the edge's own wavevector, the next band lies 0.01 eV lower. Among the states within 0.1 eV of the edge, that vertical distance falls to zero.", "A mass over 50 mₑ is only rough, and the interpolation's noise can make it far too light.", "Each run chooses its own uniform k-mesh, which here has 512 points, so part of any difference from another run may be the mesh's."], "run_times": {"this_calculation": ["BoltzTraP2, band interpolation and Boltzmann transport (9 atoms, 6 bands, 331 irreducible k-points): 23 s on 4 vCPUs (AMD EPYC)."]}}], "notes_on_the_results": {"notes": ["Holes, whose edge lies at W: 26.7 mₑ in all directions. Their density-of-states mass, with all bands and valleys, is 69 mₑ. At the edge's own wavevector, the next band lies 0.01 eV lower. Among the states within 0.1 eV of the edge, that vertical distance falls to zero.", "HSE06 puts the valence top at L, so the holes' masses may differ from these."], "on_the_method": {"known_error": "We have no test on bands as narrow as its holes', whose masses depend strongly on the functional, and whose real carriers often hop as small polarons."}}, "run_times": {"this_property": ["Our DFT code, r²SCAN single point with band energies, 5 runs (9 atoms, 5×5×5 k-mesh): from 5 s (bands at 1 k-point) to 8 s (bands at 139 k-points) on 4 vCPUs (AMD EPYC), summing to 33 s.", "Our DFT code, r²SCAN single point with band energies, 2 runs (9 atoms, 5×5×5 k-mesh, bands at 320 k-points): 5 to 6 s each on 16 vCPUs (AMD EPYC).", "BoltzTraP2, band interpolation and Boltzmann transport (9 atoms, 6 bands, 335 irreducible k-points): 23 s on 4 vCPUs (AMD EPYC).", "Together these used 6.7 vCPU-minutes."]}}